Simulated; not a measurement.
{"formula": "C7H12CuN5S3", "space_group": "P2_1/m", "property": "orbital make-up of the electronic states", "method": {"name": "r²SCAN+rVV10, with Löwdin's projections of the states", "program": "our DFT code", "known_error": "In our tests on 61 crystals, our DFT code and VASP agreed within 0.05 eV on a centre and 1 point on a share nine times in ten, but another choice of orbitals often changes a share by 10 to 60% of itself, and typically moves a centre by 0.1 eV, or by 0.3 for an early metal's d and 0.7 for a metal's p."}, "notes": ["Our DFT code projects the states on free atoms' orbitals, made orthogonal by Löwdin's method, and our own script averages over energy, so counts and shares are approximate.", "A shell's centre is the mean energy of the middle 80% of its filled states, over all its element's atoms, and its marks are the means around their 10% and 90% points. Its count includes its share of the bonds, so a formally empty shell has one too.", "Energies are from the valence-band top, and states are counted down to −12 eV. A shell may have gaps between its marks, so its centre is a mean and needn't be a level. Weight in a distant band can pull a mark far out, and the centre too.", "The shares of the highest filled and the lowest empty state are means over any states that are degenerate with them. Those within 0.3 eV can differ, since a flatter band nearby can outweigh that state.", "The rest of the states lies in shells that aren't named, such as most elements' outer s, or in no orbital, as between the atoms. Most metals' empty p shells aren't projected on, so their neighbours' counts and shares take in part of that weight.", "The remaining notes are on the crystal's structure and ground state.", "r²SCAN+rVV10 puts Cu's and Ag's filled d levels too high, so such a compound's gap is typically 0.6 to 1.1 eV too narrow, and can close."], "caution": "Some of these results are doubtful; see the notes after them.", "values": {"filled_shells": {"Cu 3d": {"electrons_per_atom": 9.7, "centre_eV": -0.94, "lower_mark_eV": -2.9, "upper_mark_eV": -0.1}, "C 2p": {"electrons_per_atom": 2.5, "centre_eV": -6.08, "lower_mark_eV": -9.5, "upper_mark_eV": -4.2}, "N 2p": {"electrons_per_atom": 3.8, "centre_eV": -6.02, "lower_mark_eV": -11.5, "upper_mark_eV": -1.3}, "H 1s": {"electrons_per_atom": 0.6, "centre_eV": -7.16, "lower_mark_eV": -11.8, "upper_mark_eV": -3.0}, "S 3p": {"electrons_per_atom": 4.4, "centre_eV": -2.65, "lower_mark_eV": -6.0, "upper_mark_eV": -0.3}}, "shares_within_0.3_eV_of_the_valence_band_top_percent": {"Cu 3d": 54, "S 3p": 31, "N 2p": 7, "C 2p": 3, "the rest": 5}, "shares_within_0.3_eV_of_the_conduction_band_bottom_percent": {"C 2p": 42, "N 2p": 25, "S 3p": 7, "H 1s": 7, "the rest": 18}, "shares_of_the_highest_filled_state_percent": {"Cu 3d": 49, "S 3p": 36, "N 2p": 9, "C 2p": 3, "the rest": 4}, "shares_of_the_lowest_empty_state_percent": {"C 2p": 39, "N 2p": 22, "S 3p": 10, "H 1s": 5, "the rest": 23}}, "structure": {"cell": {"a": 5.918, "b": 14.506, "c": 6.945, "beta": 101.44}, "sites": [["Cu", "2e", 0.1602, 0.25, 0.2601], ["C", "2e", 0.6909, 0.25, 0.005], ["C", "4f", 0.0204, 0.1128, 0.7411], ["C", "4f", 0.1412, 0.0336, 0.2771], ["C", "4f", 0.2126, 0.0402, 0.7943], ["N", "2e", 0.8361, 0.25, 0.1504], ["N", "4f", 0.0821, 0.5451, 0.8004], ["N", "4f", 0.1847, 0.5553, 0.317], ["H", "4f", 0.0059, 0.1562, 0.8666], ["H", "4f", 0.0456, 0.1569, 0.6197], ["H", "4f", 0.1535, 0.609, 0.8122], ["H", "4f", 0.3246, 0.0545, 0.9356], ["H", "4f", 0.3172, 0.0352, 0.6819], ["H", "4f", 0.3435, 0.5806, 0.3733], ["S", "2e", 0.5021, 0.25, 0.8033], ["S", "4f", 0.3452, 0.119, 0.3185]], "relaxed_in": "r²SCAN+rVV10", "starting_structure": "a measured one from the Crystallography Open Database"}, "ground_state": {"method": "r²SCAN+rVV10", "program": "our DFT code", "energy_above_hull_meV_per_atom": 140, "magnetic_order": "none"}, "notes_on_the_results": {"notes": ["What a shell has below the lowest energy that is counted, as in the 2s bands of N, O and F, is left out, so its count can be short. That limit may run through a band here, so the marks and centres of N 2p and H 1s may depend on it."]}, "run_times": {"this_property": ["Our DFT code, r²SCAN+rVV10 single point with density of states (56 atoms, 60 k-points, 320-point k-mesh for the density of states): 1.8 min on 16 vCPUs (AMD EPYC)."]}}